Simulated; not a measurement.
{"formula": "C8H18Si2", "space_group": "P2_1/c", "property": "refractive index and optical absorption", "method": {"name": "r²SCAN+rVV10 by independent particles, moved to HSE06's gap, without excitons, local fields, phonons or spin–orbit coupling", "program": "dft", "known_error": "In our tests on three crystals of molecules or rare-gas atoms the refractive index was 6 to 9% too high, partly because their relaxed cells are denser than the measured ones."}, "notes": ["Local fields, which are strong in a molecule or a molecular ion, would lower the index most along its bonds, and can halve the birefringence.", "The onsets rest on HSE06's gap, which is too narrow in such crystals, and leave out excitons, which lower a real edge and so take back much of that error, or reverse it. In our two tests, that gap lay 0.3 and 0.4 eV above the measured edge of absorption.", "The remaining notes are on the crystal's structure and ground state.", "In a crystal of molecules, the gap in r²SCAN+rVV10 was typically 35 to 45% narrower than by G₀W₀ in our tests."], "structure": {"cell": {"a": 5.949, "b": 10.206, "c": 9.444, "beta": 105.52}, "sites": [["Si", "4e", 0.1177, 0.1162, 0.3044], ["C", "4e", 0.0295, 0.0289, 0.4512], ["C", "4e", 0.1513, 0.6567, 0.3435], ["C", "4e", 0.2696, 0.2296, 0.8825], ["C", "4e", 0.3191, 0.0073, 0.2373], ["H", "4e", 0.1118, 0.7265, 0.4213], ["H", "4e", 0.1587, 0.1692, 0.9315], ["H", "4e", 0.2311, 0.5697, 0.4036], ["H", "4e", 0.2807, 0.7022, 0.296], ["H", "4e", 0.2349, 0.5851, 0.6952], ["H", "4e", 0.3127, 0.1719, 0.7957], ["H", "4e", 0.3763, 0.0542, 0.149], ["H", "4e", 0.4313, 0.2503, 0.4669], ["H", "4e", 0.475, 0.5148, 0.8259]], "relaxed_in": "r²SCAN+rVV10", "starting_structure": "a measured one from the Crystallography Open Database"}, "values": {"refractive_index_at_long_wavelengths": 1.59, "electronic_permittivity": 2.54, "refractive_index_at_589_nm": 1.61, "refractive_index_at_589_nm_by_polarisation": {"at 35° from a": 1.56, "along b": 1.6, "at 19° from c": 1.68}, "birefringence_at_long_wavelengths": 0.104, "birefringence_at_589_nm": 0.118, "abbe_number": 41, "onset_of_direct_absorption_at_1_per_μm_eV": 6.33, "onset_above_band_gap_eV": 0.05, "onset_of_direct_absorption_at_10_per_μm_eV": 6.4, "direct_absorption_at_589_nm_per_μm": 0, "efficiency_of_an_ideal_solar_cell_0.5_μm_thick_by_direct_absorption_percent": 0.0}, "ground_state": {"method": "r²SCAN+rVV10", "program": "dft", "energy_above_hull_meV_per_atom": 106, "magnetic_order": "none"}, "notes_on_the_results": {"notes": ["Every transition is moved up by 0.93 eV, which makes the least direct gap 6.28 eV, as in HSE06. That is also its band gap.", "The transition across r²SCAN+rVV10's least direct gap, at Γ, is weak: its Kane energy 2|p|²/m is 0.20 eV, as a mean over polarisations. The first transition at that point whose mean Kane energy is 1 eV or more lies 0.13 eV higher.", "The polarisations' onsets lie close together: their spread, from where one reaches 1 per μm to where all do, is 0.03 eV.", "Up to 13 eV, the mean ε₂, smoothed by 0.1 eV, has peaks of 6.4 at 6.7 eV, 0.85 at 7.9 eV, 2.6 at 9.9 eV and 3.8 at 11.8 eV.", "The remaining notes are on the crystal's structure and ground state.", "Its volume ends 5% smaller than in the measured structure from which it began. The calculation leaves out thermal and zero-point expansion."]}, "run_times": {"this_property": ["HSE06 single point with band energies (56 atoms, 12 k-points, bands at 6 k-points): 13 s on 16 vCPUs (AMD EPYC).", "r²SCAN+rVV10 single point with independent-particle optics (56 atoms, 36 k-points, 18-point k-mesh for the optics, 193 bands, k·p interpolation between the k-points): 25 s on 16 vCPUs (AMD EPYC).", "r²SCAN+rVV10 single point with independent-particle optics (56 atoms, 36 k-points, 1 k-point for the optics, 91 empty bands): 23 s on 16 vCPUs (Intel Xeon).", "Together these used 16 vCPU-minutes."]}}